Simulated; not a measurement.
{"material": "amorphous Zn₅₄Sn₄₆ oxide", "nominal_atomic_percent": {"O": 59.35, "Sn": 18.7, "Zn": 21.95}, "how_its_cells_were_made": "The learned potential PET-MAD-S 1.6 cooled 6 melts of about 100 atoms (starting temperature 3200 to 3800 K) at 70 to 84 K/ps, with its pressure corrected to DFT's, to 45% of their starting temperature, and then to 300 K in a few ps. VASP, in r²SCAN+rVV10 without spin, then relaxed each glass's atoms and volume at 0 K. Springs kept the hot anions from pairing. So fast a quench leaves more disorder than a real glass has, and the composition may really crystallise or unmix.", "cell": "Number 5 of 6. One cell's values scatter about the glass's.", "atoms_in_the_cell": {"O": 60, "Sn": 19, "Zn": 22}, "structure": {"method": "A learned potential's quench, last relaxed in r²SCAN+rVV10 by our DFT code.", "cubic_cell_side_angstrom": 10.755, "positions_angstrom": {"O": [[3.36, 3.1, 1.07], [3.94, 3.99, 6.49], [0.42, 2.22, 0.1], [2.37, 5.61, 1.63], [6.67, 10.45, 2.09], [2.6, 0.45, 10.16], [10.74, 10.05, 10.32], [2.26, 3.6, 3.88], [3.55, 9.56, 4.06], [6.83, 7.79, 1.84], [10.14, 7.11, 0.4], [10.74, 4.43, 1.62], [5.84, 10.05, 5.25], [7.99, 10.52, 10.03], [9.41, 0.89, 5.84], [5.48, 3.31, 9.19], [7.96, 2.61, 9.97], [3.04, 2.52, 8.46], [5.27, 0.79, 10.57], [7.92, 7.83, 9.32], [1.83, 6.06, 6.9], [1.3, 8.12, 1.9], [6.07, 6.79, 4.39], [1.34, 1.28, 5.39], [7.96, 4.94, 1.03], [5.45, 5.28, 1.96], [9.45, 9.74, 1.72], [0.53, 9.14, 4.76], [3.77, 9.66, 1.08], [4.11, 7.91, 6.17], [8.98, 3.9, 7.12], [8.73, 6.85, 5.92], [10.04, 4.4, 9.58], [10.27, 9.33, 7.6], [2.44, 7.95, 9.61], [8.97, 1.71, 1.5], [0.87, 3.73, 6.67], [0.44, 6.13, 4.11], [8.44, 9.48, 4.69], [3.53, 5.96, 4.3], [4.59, 5.51, 10.25], [6.79, 1.62, 4.53], [4.69, 10.29, 8.16], [4.79, 6.07, 7.79], [8.99, 7.18, 3.03], [6.49, 4.4, 6.39], [5.21, 3.78, 4.07], [10.17, 6.7, 8.37], [7.62, 9.62, 7.35], [0.14, 1.15, 7.95], [2.04, 4.92, 9.49], [7.19, 5.23, 9.32], [4.01, 1.28, 5.98], [2.24, 9.73, 7.06], [1.55, 0.5, 2.25], [8.06, 4.5, 3.81], [4.05, 1.35, 2.98], [6.6, 1.77, 7.26], [6.33, 2.7, 1.43], [5.37, 8.47, 10.0]], "Sn": [[8.06, 9.04, 2.88], [4.03, 9.97, 6.12], [3.64, 9.53, 9.76], [6.11, 4.35, 0.24], [3.57, 1.04, 1.11], [8.86, 7.97, 7.51], [10.65, 0.52, 1.16], [7.23, 6.02, 2.83], [4.95, 5.8, 5.81], [3.82, 4.44, 8.56], [7.16, 1.09, 0.55], [5.43, 2.66, 5.72], [0.49, 5.1, 8.1], [0.28, 6.38, 2.17], [7.57, 0.16, 5.81], [3.71, 4.45, 2.81], [7.35, 3.52, 8.18], [9.44, 3.46, 0.47], [0.43, 10.49, 6.24]], "Zn": [[2.95, 6.42, 0.01], [1.64, 3.91, 0.61], [5.47, 8.9, 1.22], [0.89, 8.37, 10.75], [1.44, 1.67, 9.21], [1.77, 9.38, 3.25], [10.17, 2.47, 6.57], [5.37, 0.17, 3.59], [6.95, 3.05, 3.23], [10.1, 7.61, 4.75], [4.75, 1.47, 8.71], [8.96, 6.08, 9.93], [2.43, 2.47, 6.52], [9.01, 8.79, 10.75], [2.25, 1.67, 3.78], [1.69, 5.07, 5.12], [9.61, 0.02, 8.83], [5.94, 6.79, 9.19], [2.32, 7.8, 7.14], [6.56, 9.65, 8.93], [8.34, 4.99, 5.63], [4.24, 7.79, 4.11]]}}, "density": {"method": "The volume that VASP's r²SCAN+rVV10 gave after the learned potential's quench.", "known_error": "It was 4% from the measured density (root mean square) in 45 oxide glasses and dense films.", "g_per_cm3": 6.21}, "thermal_conductivity": {"method": "Calculated by the harmonic theory of Allen and Feldman, in r²SCAN+rVV10 without spin, by our plane-wave PAW DFT code. That relaxed the cell's atoms again at its volume, to 0.003 eV/Å, and found its force constants by perturbation theory, at 500 eV and Γ. They were interpolated to 4×4×4 wavevectors, with the long-ranged forces of the Born charges. A mode's diffusivity sums its couplings to the others by the heat flux, and we gave that sum's delta function a Gaussian's standard deviation of 1 meV, which is four spacings of the lower half of the modes. The modes have Bose–Einstein statistics, and the structure is frozen at every temperature. Anharmonicity, the long free paths of sound waves, any electrons' heat and a film's interfaces are left out.", "known_error": "It usually reads low, and it failed its check on films. For about 55 bulk oxide glasses at room temperature, it gave a median 0.8 of the measured value, and 0.65 to 1.1 for eight in ten. About a quarter of those were measured as diffusivities, which we multiplied by our own heat capacities. For 19 oxide and nitride films the median was 0.8 too, but that range was 0.5 to 1.6, and it predicted the changes between one laboratory's films no better than assuming none. In–Zn and In–Ga–Zn oxides read 0.45 to 0.75, and no oxide of Hf or Zr could be checked. Other temperatures are nearly unchecked, and the cold values can be much lower still, as Si₃N₄'s was at 100 K.", "at_300_k_w_per_m_k": 0.815, "along_x_y_and_z_at_300_k_w_per_m_k": [0.807, 0.851, 0.788], "by_temperature_w_per_m_k": {"100 K": 0.457, "150 K": 0.604, "200 K": 0.703, "250 K": 0.77, "300 K": 0.815, "400 K": 0.87, "500 K": 0.9, "600 K": 0.917}}, "dielectric_response": {"method": "Perturbation theory in r²SCAN+rVV10 by our DFT code, on a shifted 2×2×2 mesh, with the ions' part from the harmonic modes at Γ. One soft mode can dominate that part in a cell.", "known_error": "These weren't themselves checked against measurements. In 356 oxide cells both constants were a median 2% above those of a method in VASP, whose static constant erred by about 25% against measured oxides. That one was 1.6 to 1.8 times too high for five of nine films with much La or Zr, and only 0.4 to 0.6 of the four highest measured constants, those of Nb₂O₅, SrTa₂O₆, LaLuO₃ and a bismuth borate.", "electronic_dielectric_constant": 4.31, "static_dielectric_constant": 15.3, "mean_born_charges_e": {"O": -2.06, "Sn": 4.02, "Zn": 2.16}}, "run_times": ["r²SCAN+rVV10 relaxation, perturbation theory with a field and Allen–Feldman sums in our DFT code (101 atoms): 666 s on 16 vCPUs (AMD EPYC)."]}